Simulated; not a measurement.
{"material": "ZnO with Na on 25% of the cation sites and Sc on 25% of the cation sites, stress-free", "series": ["ZnO with 12 Na on cation sites and 12 X on cation sites, in a cell of 48 formula units, stress-free: the element X changes", "ZnO with n Na on cation sites and n Sc on cation sites, in a cell of 48 formula units, stress-free: the number n changes"], "method": "Plane-wave PAW DFT in our DFT code, with static nuclei, in a neutral periodic cell of 48 formula units, Zn24Na12Sc12O48. Structures were searched with the learned potential PET-MAD, which also proposed the steps, and relaxed on r²SCAN+rVV10's forces at the k-point (¼, ¼, ¼). Values in r²SCAN, PBEsol and LDA are each relaxed again in that functional, on its own lattice, and HSE06's are single points on the r²SCAN+rVV10 structures. Energies, gaps and charges are taken on four k-points that include Γ, after a search for lower electronic states, which also tries spin in the main method, and in the others if the gap is narrow. A gap is between the last filled and the first empty level there, a defect's included. The smooth cutoff is centred at 570 eV, or 510 eV in HSE06. The cell's size and c/a are free, and it keeps its hexagonal or cubic shape. The cations are in one fixed quasi-random arrangement. Coordinations are Hoppe's effective ones, with their weighted bond lengths. Rock salt and zinc blende have a quasi-random arrangement of their own. Two cells' levels are lined up by the mean electrostatic potential at their O atoms. There is no vibrational, surface or interface energy.", "known_errors": ["The checks against measurements give mean differences, for r²SCAN+rVV10 unless another method is named. Our marks were set beforehand. A value's is in brackets, and changes between compositions or stresses have to be within 50% of their size, with 80% going the right way.", "The lattice constant a, against AlScN and GaScN films: 0.8% off on 13 values (mark 1%); the changes are 31% off; 9 of 9 go the right way. This met our marks.", "The ratio c/a, against AlScN, AlBN, GaScN and ZnMgO films: 0.9% off on 20 values (mark 1.5%); the changes are 33% off; 12 of 12 go the right way. This met our marks.", "The HSE06 gap, against AlScN, AlBN, AlYN and ZnMgO films: 12% off on 13 values (mark 10%); the changes are 39% off; 7 of 8 go the right way. This missed our marks.", "The dopant's share past which rock salt is lower than wurtzite, against where it first appears in films: 33% off on 4 values (mark 25%). This missed our marks. It's 49% against 35 to 40% in AlScN, 37% against 58% in ZnMgO, and 19% against 30% in AlCrN.", "Other dopants weren't checked, nor the effects of vacancies or strain.", "VASP's r²SCAN+rVV10 differs by 1% on 7 energies (of 339 meV per formula unit on average).", "In undoped crystals, on 33 energies (of 350 meV per formula unit on average), the differences from the RPA are 3% for r²SCAN+rVV10, 5% for r²SCAN, 9% for PBEsol, 6% for LDA and 4% for HSE06.", "A doped cell's stress-free phases are searched twice, the second time harder. So a lower form may remain.", "Another quasi-random arrangement of the dopants changed 36 energies between phases by 5% on average, and 27 meV per formula unit at most."], "energy_over_the_rock_salt_phase_meV_per_formula_unit": {"zinc blende": {"r²SCAN+rVV10": 250.2, "r²SCAN": 197.7, "PBEsol": 166.3, "LDA": 214.6, "HSE06": 147.1, "methods_agree_on_the_sign": "yes"}}, "lowest_of_these": {"r²SCAN+rVV10": "rock salt", "r²SCAN": "rock salt", "PBEsol": "rock salt", "LDA": "rock salt", "HSE06": "rock salt"}, "phases": {"wurtzite": {"search": "PET-MAD relaxed 27 starts, of which 0 kept this phase, and r²SCAN+rVV10 refined 2.", "not_found": "In r²SCAN+rVV10 it had 9 of its 24 columns turn over. It ended with a mean buckling of -0.02 Å, 10 columns flat, and its atoms 0.24 Å rms sideways from their sites. That end lies at +155.9 meV per formula unit from the rock salt phase."}, "rock salt": {"search": "PET-MAD relaxed 51 starts, of which 51 kept this phase, and r²SCAN+rVV10 refined 2.", "r²SCAN+rVV10": {"a_A": 4.371, "volume_per_cation_site_A3": 20.88, "by_element": {"Zn": {"coordination": 5.5, "bond_A": 2.133, "bader_charge_e": 1.3}, "Sc": {"coordination": 5.8, "bond_A": 2.115, "bader_charge_e": 2.06}, "Na": {"coordination": 5.9, "bond_A": 2.298, "bader_charge_e": 0.85}, "O": {"coordination": 5.5, "bond_A": 2.158, "bader_charge_e": -1.38}}}, "r²SCAN": {"a_A": 4.388}, "PBEsol": {"a_A": 4.387}, "LDA": {"a_A": 4.324}, "gap_eV": {"r²SCAN+rVV10": 2.91, "r²SCAN": 2.89, "PBEsol": 2.24, "LDA": 2.44, "HSE06": 4.07}}, "zinc blende": {"search": "PET-MAD relaxed 51 starts, of which 51 kept this phase, and r²SCAN+rVV10 refined 2.", "r²SCAN+rVV10": {"a_A": 4.712, "volume_per_cation_site_A3": 26.16, "by_element": {"Zn": {"coordination": 3.8, "bond_A": 1.968, "bader_charge_e": 1.26}, "Sc": {"coordination": 3.9, "bond_A": 1.985, "bader_charge_e": 2.0}, "Na": {"coordination": 3.9, "bond_A": 2.223, "bader_charge_e": 0.85}, "O": {"coordination": 3.6, "bond_A": 2.004, "bader_charge_e": -1.34}}}, "r²SCAN": {"a_A": 4.729}, "PBEsol": {"a_A": 4.722}, "LDA": {"a_A": 4.657}, "gap_eV": {"r²SCAN+rVV10": 1.42, "r²SCAN": 1.44, "PBEsol": 0.99, "LDA": 1.08, "HSE06": 2.51}}}, "r²SCAN+rVV10_structure_of_the_wurtzite_start's_end": {"cell_A": [[10.631, 0.0, 0.0], [0.0, 12.276, 0.0], [0.0, 0.0, 9.118]], "fractional_positions": {"Zn": "0.0023 0.0086 0.9771; 0.1655 0.2462 0.0082; 0.9934 0.0009 0.4303; 0.1614 0.2506 0.4580; 0.0024 0.1693 0.7118; 0.1573 0.4141 0.7290; 0.9908 0.6722 0.2159; 0.9996 0.5019 0.4480; 0.9852 0.6553 0.7033; 0.3410 0.1657 0.2491; 0.4986 0.4154 0.2169; 0.4979 0.2525 0.5064; 0.5129 0.9261 0.2192; 0.5154 0.9242 0.7511; 0.8388 0.2469 0.9514; 0.6845 0.9995 0.4617; 0.8393 0.2409 0.4707; 0.6734 0.1642 0.7050; 0.8407 0.4088 0.6944; 0.6688 0.4943 0.9448; 0.8323 0.9125 0.1789; 0.6600 0.4946 0.4846; 0.8305 0.7605 0.4657; 0.6918 0.6569 0.6996", "Na": "0.9960 0.1678 0.2188; 0.1715 0.4183 0.2148; 0.1746 0.9273 0.2176; 0.1716 0.9325 0.7111; 0.3315 0.0085 0.9864; 0.3455 0.9973 0.4668; 0.3164 0.1884 0.7166; 0.5011 0.4240 0.7270; 0.3281 0.4962 0.9604; 0.3286 0.6710 0.7298; 0.6727 0.0102 0.9705; 0.8289 0.7389 0.9644", "Sc": "0.9931 0.4945 0.9725; 0.1542 0.7584 0.9449; 0.1533 0.7561 0.4824; 0.5008 0.2549 0.9615; 0.5061 0.7449 0.9639; 0.3306 0.6701 0.2213; 0.3282 0.4958 0.4811; 0.4863 0.7719 0.5266; 0.6628 0.1676 0.2257; 0.8200 0.4159 0.2296; 0.6618 0.6658 0.2359; 0.8416 0.9219 0.7314", "O": "0.9812 0.9919 0.2101; 0.1826 0.2420 0.2316; 0.9927 0.1587 0.4733; 0.1583 0.4318 0.4583; 0.9868 0.0157 0.7387; 0.1370 0.2671 0.6773; 0.0005 0.1759 0.9640; 0.1444 0.4072 0.9653; 0.9759 0.5069 0.2134; 0.1596 0.7339 0.2407; 0.9871 0.6632 0.4688; 0.1401 0.9088 0.4668; 0.9869 0.4996 0.7409; 0.1374 0.7405 0.7189; 0.0104 0.6575 0.9887; 0.1532 0.9127 0.9647; 0.3651 0.0113 0.2228; 0.5028 0.2541 0.2070; 0.3395 0.1843 0.4727; 0.4997 0.4141 0.4723; 0.3727 0.8741 0.6509; 0.5209 0.2433 0.7342; 0.3306 0.1909 0.9597; 0.5153 0.4169 0.9841; 0.3525 0.5127 0.2399; 0.4994 0.7492 0.2071; 0.3323 0.6731 0.4613; 0.5486 0.9004 0.4349; 0.3120 0.4952 0.6992; 0.5365 0.7284 0.7413; 0.3265 0.6868 0.9881; 0.5086 0.9032 0.9645; 0.6809 0.0038 0.2213; 0.8169 0.2577 0.2451; 0.6645 0.1662 0.4668; 0.8364 0.4181 0.4678; 0.6698 0.0041 0.7150; 0.8289 0.2519 0.7186; 0.6742 0.1861 0.9979; 0.8256 0.4118 0.9969; 0.6606 0.4999 0.2525; 0.8254 0.7510 0.2355; 0.6575 0.6667 0.4701; 0.8400 0.9175 0.4952; 0.6918 0.5013 0.7198; 0.8372 0.7489 0.7091; 0.6563 0.6462 0.0106; 0.8436 0.9139 0.9559"}}, "run_times": ["one phase's search with PET-MAD, and its r²SCAN+rVV10 relaxations in our DFT code, 6 runs (96 atoms): 113 to 1,055 s each on 8 vCPUs (AMD EPYC 9755, Intel Xeon).", "r²SCAN+rVV10 single points in our DFT code, with a search for lower electronic states and Bader charges (96 atoms): 540 s on 8 vCPUs (AMD EPYC 9755).", "the phases, bands and saddle relaxed again in r²SCAN, in our DFT code, with steps from PET-MAD (96 atoms): 112 s on 8 vCPUs (AMD EPYC 9755).", "r²SCAN single points in our DFT code, with a search for lower electronic states (96 atoms): 206 s on 8 vCPUs (AMD EPYC 9755).", "the phases, bands and saddle relaxed again in PBEsol, in our DFT code, with steps from PET-MAD (96 atoms): 96 s on 8 vCPUs (AMD EPYC 9755).", "PBEsol single points in our DFT code, with a search for lower electronic states (96 atoms): 54 s on 8 vCPUs (AMD EPYC 9755).", "the phases, bands and saddle relaxed again in LDA, in our DFT code, with steps from PET-MAD (96 atoms): 96 s on 8 vCPUs (AMD EPYC 9755).", "LDA single points in our DFT code, with a search for lower electronic states (96 atoms): 36 s on 8 vCPUs (AMD EPYC 9755).", "HSE06 single points in our DFT code, with a search for lower electronic states (96 atoms): 19 s on one H100."]}